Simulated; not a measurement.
{"formula": "Na4B2O5", "space_group": "C2/c", "property": "orbital make-up of the electronic states", "method": {"name": "r²SCAN, with Löwdin's projections of the states", "program": "our DFT code", "known_error": "In our tests on 61 crystals, our DFT code and VASP agreed within 0.05 eV on a centre and 1 point on a share nine times in ten, but another choice of orbitals often changes a share by 10 to 60% of itself, and typically moves a centre by 0.1 eV, or by 0.3 for an early metal's d and 0.7 for a metal's p."}, "notes": ["Our DFT code projects the states on free atoms' orbitals, made orthogonal by Löwdin's method, and our own script averages over energy, so counts and shares are approximate.", "A shell's centre is the mean energy of the middle 80% of its filled states, over all its element's atoms, and its marks are the means around their 10% and 90% points. Its count includes its share of the bonds, so a formally empty shell has one too.", "What a shell has below the lowest energy that is counted, as in the 2s bands of N, O and F, is left out, so its count can be short.", "Energies are from the valence-band top, and states are counted down to −12 eV. A shell may have gaps between its marks, so its centre is a mean and needn't be a level. Weight in a distant band can pull a mark far out, and the centre too.", "The shares of the highest filled and the lowest empty state are means over any states that are degenerate with them. Those within 0.3 eV can differ, since a flatter band nearby can outweigh that state.", "The remaining notes are on the crystal's structure and ground state.", "The gap in r²SCAN is typically 20 to 30% too narrow, by our tests."], "caution": "Some of these results are doubtful; see the notes after them.", "structure": {"cell": {"a": 10.605, "b": 7.965, "c": 6.213, "beta": 110.46}, "sites": [["Na", "8f", 0.133, 0.0368, 0.4226], ["Na", "8f", 0.1417, 0.3267, 0.7734], ["B", "8f", 0.0914, 0.3377, 0.1669], ["O", "4e", 0, 0.4279, 0.25], ["O", "8f", 0.0452, 0.197, 0.0397], ["O", "8f", 0.2167, 0.4021, 0.2152]], "relaxed_in": "r²SCAN", "starting_structure": "a measured one from the Crystallography Open Database"}, "values": {"filled_shells": {"B 2p": {"electrons_per_atom": 1.1, "centre_eV": -4.03, "lower_mark_eV": -6.5, "upper_mark_eV": -2.5}, "O 2p": {"electrons_per_atom": 5.1, "centre_eV": -2.29, "lower_mark_eV": -5.3, "upper_mark_eV": -0.3}}, "shares_within_0.3_eV_of_the_valence_band_top_percent": {"O 2p": 98, "the rest": 2}, "shares_within_0.3_eV_of_the_conduction_band_bottom_percent": {"O 2p": 3, "B 2p": 2, "the rest": 96}, "shares_of_the_highest_filled_state_percent": {"O 2p": 98, "the rest": 2}, "shares_of_the_lowest_empty_state_percent": {"B 2p": 1, "O 2p": 1, "the rest": 98}}, "ground_state": {"method": "r²SCAN", "program": "our DFT code", "energy_above_hull_meV_per_atom": 0, "magnetic_order": "none"}, "notes_on_the_results": {"notes": ["The rest of the states lies in shells that aren't named, such as most elements' outer s, or in no orbital, as between the atoms. At the conduction-band bottom it is so large that the named shells are a poor description. Most metals' empty p shells aren't projected on, so their neighbours' counts and shares take in part of that weight."]}, "run_times": {"this_property": ["Our DFT code, r²SCAN single point with density of states (22 atoms, 80 k-points, 810-point k-mesh for the density of states): 27 s on 16 vCPUs (AMD EPYC)."]}}